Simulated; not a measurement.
{"formula": "Ba(AsF6)2", "space_group": "P1", "property": "band gap", "method": {"name": "HSE06, without phonons or spin–orbit coupling, but for the values that name the coupling", "program": "dft"}, "notes": ["Coordinates of k are in the reciprocal axes of the conventional cell."], "structure": {"cell": {"a": 4.907, "b": 5.307, "c": 9.556, "alpha": 76.6, "beta": 74.54, "gamma": 62.52}, "sites": [["Ba", "1a", 0, 0, 0], ["As", "1a", 0.4859, 0.5433, 0.2646], ["As", "1a", 0.9002, 0.6747, 0.7371], ["F", "1a", 0.0508, 0.512, 0.9065], ["F", "1a", 0.1001, 0.8836, 0.7138], ["F", "1a", 0.0845, 0.7476, 0.2861], ["F", "1a", 0.2105, 0.407, 0.652], ["F", "1a", 0.4546, 0.4612, 0.0965], ["F", "1a", 0.4509, 0.2412, 0.3538], ["F", "1a", 0.5191, 0.8523, 0.1496], ["F", "1a", 0.5228, 0.6446, 0.4104], ["F", "1a", 0.5892, 0.9331, 0.8489], ["F", "1a", 0.6913, 0.4653, 0.7942], ["F", "1a", 0.7356, 0.8453, 0.5885], ["F", "1a", 0.8889, 0.3548, 0.2093]], "relaxed_in": "r²SCAN+rVV10", "starting_structure": "a guess, made by putting other elements into another crystal's structure, and relaxing or resizing it with learned potentials"}, "values": {"band_gap_eV": 8.06, "gap_type": "indirect", "valence_top_at": "zone-boundary point k = (0, 0.5, 0.5)", "conduction_bottom_at": "Γ", "least_direct_gap_eV": 8.1, "least_direct_gap_at": "Γ", "band_gap_with_spin_orbit_eV": 8.06}, "ground_state": {"method": "r²SCAN+rVV10", "program": "dft", "energy_above_hull_meV_per_atom": 0, "band_gap_eV": 6.42, "magnetic_order": "none"}, "notes_on_the_results": {"notes": ["Spin–orbit coupling doesn't change the gap in r²SCAN on this structure, and so is taken not to change HSE06's."], "on_the_method": {"known_error": "In our tests on 19 halides to which it gave over 6 eV, HSE06 was 2 eV narrower than the measured gap on average."}}, "run_times": {"this_property": ["HSE06 single point with band energies (15 atoms, 24 k-points, bands at 5 k-points): 17 s on 16 vCPUs (AMD EPYC).", "r²SCAN single point (15 atoms, 60 k-points): 22 s on 4 vCPUs (AMD EPYC).", "r²SCAN single point (15 atoms, 192 k-points): 12 s on 16 vCPUs (AMD EPYC).", "r²SCAN single point with band energies, 2 runs (15 atoms, 60 k-points): 9 s (bands at 52 k-points) and 17 s (bands at 176 k-points) on 16 vCPUs (AMD EPYC).", "r²SCAN+SOC single point with band energies (15 atoms, 60 k-points, with a search for the band edges over many further k-points): 71 s on 16 vCPUs (AMD EPYC).", "Together these used 35 vCPU-minutes.", "Of these, the runs added for a study of the band edges with spin–orbit coupling (methods run: r²SCAN, r²SCAN+SOC) used 31 vCPU-minutes.", "A calculation may also rest on runs that weren't added for it."]}}